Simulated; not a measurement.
{"formula": "CaNiSi3", "space_group": "I4mm", "property": "electric field gradients and quadrupole couplings", "method": {"name": "r²SCAN", "program": "our DFT code", "known_error": "In our tests on 74 crystals, 83 quadrupole couplings of various elements lay typically 10% from the measured ones, and within 25% four times in five, though small ones can be far off."}, "notes": ["The gradients are for atoms at rest. Vzz is the tensor's principal value of largest size. A coupling is the size of eQVzz/h, for the isotope's tabulated quadrupole moment Q (Stone, IAEA, INDC(NDS)-0833, 2021). A site's number counts its element's sites in the structure's order.", "The gradient at Ni is less sure than the known error says. In our repeats of gradients over 0.3 × 10²¹ V/m² that passed our other checks, our DFT code's and VASP's sizes differed by over a quarter at 17 of 48 sites of Ni and 12 of 44 of Ir, against 4% of all others."], "caution": "Some of these results are doubtful; see the notes after them.", "values": {"sites": {"Ca": {"Vzz_1e21_V_per_m2": 1.31, "asymmetry": 0.0, "Vzz_axis": "along c", "isotope": "43Ca", "quadrupole_coupling_size_MHz": 1.29, "highest_NQR_line_MHz": 0.277}, "Ni": {"Vzz_1e21_V_per_m2": -1.83, "asymmetry": 0.0, "isotope": "61Ni", "quadrupole_coupling_size_MHz": 7.16, "highest_NQR_line_MHz": 3.58}, "Si1": {"Vzz_1e21_V_per_m2": -3.57, "asymmetry": 0.0}, "Si2": {"Vzz_1e21_V_per_m2": 4.87, "asymmetry": 0.16}}}, "structure": {"cell": {"a": 4.061, "c": 9.659}, "sites": [["Ca", "2a", 0, 0, 0], ["Ni", "2a", 0, 0, 0.3564], ["Si", "2a", 0, 0, 0.591], ["Si", "4b", 0, 0.5, 0.2476]], "relaxed_in": "r²SCAN", "starting_structure": "a calculated one from the Alexandria database"}, "ground_state": {"method": "r²SCAN", "program": "our DFT code", "energy_above_hull_meV_per_atom": 13, "magnetic_order": "none"}, "notes_on_the_results": {"notes": ["At Ni, Si1 and Si2, a coarser mesh of k-points may change the gradient by up to a quarter, or by 0.04 × 10²¹ V/m² where it is small."]}, "run_times": {"this_property": ["Our DFT code, r²SCAN single point with electric field gradients, 2 runs (5 atoms): 16 s (2,304 k-points) and 32 s (4,800 k-points) on 4 vCPUs (AMD EPYC)."]}}